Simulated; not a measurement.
{"subject": "cubic SrTiO₃ with Mo on 3.7% of the Ti sites (6.2×10²⁰ cm⁻³)", "series": ["Dopants on 3.7% of the Ti sites of cubic SrTiO₃ (6.2×10²⁰ cm⁻³)", "Mo on Ti in cubic SrTiO₃"], "host": {"name": "cubic SrTiO₃", "space_group": "Pm-3m", "conventional_vectors_ang": {"a": [3.907, 0.0, 0.0], "b": [0.0, 3.907, 0.0], "c": [0.0, 0.0, 3.907]}, "about": "Its lattice was relaxed beforehand in our DFT code, with r²SCAN. It's kept cubic, as at room temperature, though its octahedra would turn at 0 K.", "conduction_edge_at": "Γ", "valence_edge_at": "R"}, "cell": {"about": "One neutral dopant in a periodic cell with the undoped lattice, so the dopants form an ordered array, all of them substitutional, with no pairs, clusters or compensating defects. It doesn't show whether so much can be dissolved, or how much of it would be active in a real sample. In particular, one neutral dopant can't form a negative DX centre by taking another's electron.", "formula": "Sr27Ti26O81Mo", "nearest_dopants_apart_ang": 11.7, "vectors_ang": [[11.72, 0.0, 0.0], [0.0, 11.72, 0.0], [0.0, 0.0, 11.72]]}, "structure": {"method": "r²SCAN in VASP 6.6.1 (our patched build), on a k-mesh of 3×3×3, through Γ, with our own optimiser. PBEsol first relaxed 6 starts with no symmetry in a cell of 80 atoms: the dopant on its site, with its neighbours moved out or in, with a bond broken in either of two ways, and shaken. r²SCAN then relaxed the lowest few there, each with the symmetry that it nearly had, and the best once more with no symmetry and a bond stretched. That search was repeated in a cell of 40 atoms, where free electrons cost more, and its best form, if new, was tried too. The lowest, and up to five others that might be lower at this concentration, were then relaxed in this cell. A form with less symmetry is taken only if it's lower by about 0.03 eV. In r²SCAN, a dopant whose valence differs from the replaced atom's began with a moment, and unless one is given lost it, or was lower without it. A hybrid's own relaxation, which wasn't run, might trap a carrier that this leaves free.", "known_error": "The search can miss a lower form for a dopant with two or more spare electrons. ", "site": "Ti site, beside 6 O", "point_group": "4/mmm", "keeps_the_site's_symmetry": false, "dopant's_move_ang": 0.0, "bonds_ang": ["O 1.957", "O 1.957", "O 1.957", "O 1.957", "O 1.998", "O 1.998"], "moment_bohr_magnetons": 2.0, "the_replaced_atom's_bonds_ang": ["O 1.953", "O 1.953", "O 1.953", "O 1.953", "O 1.953", "O 1.953"], "atoms_near_the_dopant_ang": ["Mo 0.000 0.000 0.000", "O 0.000 -1.957 0.000", "O 0.000 0.000 -1.957", "O 0.000 0.000 1.957", "O 0.000 1.957 0.000", "O -1.998 0.000 0.000", "O 1.998 0.000 0.000", "Sr -1.982 -1.970 -1.970", "Sr -1.982 -1.970 1.970", "Sr -1.982 1.970 -1.970", "Sr -1.982 1.970 1.970", "Sr 1.983 -1.970 -1.970", "Sr 1.983 -1.970 1.970", "Sr 1.983 1.970 -1.970", "Sr 1.983 1.970 1.970", "Ti 3.913 0.000 0.000", "Ti -3.913 0.000 0.000", "Ti 0.000 0.000 3.923", "Ti 0.000 0.000 -3.923", "Ti 0.000 3.923 0.000", "Ti 0.000 -3.923 0.000"], "other_forms": [{"energy_over_it_eV": 0.06, "site": "Ti site, beside 6 O", "point_group": "m-3m", "keeps_the_site's_symmetry": true, "dopant's_move_ang": 0.0, "bonds_ang": ["O 1.965", "O 1.965", "O 1.965", "O 1.965", "O 1.965", "O 1.965"], "moment_bohr_magnetons": 2.0}], "notes": ["Another site or form lies close, and the other methods might prefer it."]}, "lattice_strain": {"method": "r²SCAN in VASP 6.6.1 (our patched build): the doped cell's stress, less the undoped cell's and corrected for the plane waves' cutoff and the forces left on its atoms, over the host's stiffness. This is the strain that would free the cell, to first order, averaged over the dopant's orientations. It includes the free carriers' own effect. The bands below are at the undoped lattice, and the gap's further change is the undoped host's under this strain, in r²SCAN.", "known_error": "Against measured lattices, for 17 dopants in Si, Ge, diamond, GaAs, GaSb and two oxides, the median error in the strain over the dopants' density was 0.25 Å³, or 9%, with every sign right, which passed our check. In those oxides, Nb's in SrTiO₃ was 1% too large, and Sn's in In₂O₃ 37% too small. It has no layered host. ", "mean_linear_strain_percent": 0.084, "linear_strain_over_the_dopants'_density_ang3": 1.35, "gap's_further_change_eV": -0.006}, "bands": {"method": "Each method is a self-consistent run in VASP 6.6.1 (our patched build) on the structure above, with a Gaussian smearing of 0.08 eV and no spin–orbit coupling. Our own script unfolds its orbitals by projecting them on the host's Bloch states. A doped cell's band edge is where most of the weight of the host's edge state has gone, so the dopant's own states may lie in the gap beyond it. Where the dopant splits degenerate states, an edge or valley is the mean of those that fold onto one k-point of the cell. Changes are from the same cell with no dopant, and an edge's own shift is against the mean potential at the cores of the host's atoms beyond the dopant's neighbours. A share on an atom is that of the weight within all the atoms' spheres. Carriers count as free where over half of their orbital (or 35%, if that gives a whole number of them) lies on the host's few states nearest the edge, or nearly all on its nearest dozen, and the edge itself holds some. Two filled orbitals that share one such state evenly count as one. The plane waves reach 430 eV, with the PAW files Mo_sv, O_GW, Sr_sv and Ti_sv. Levels are from the doped cell's valence edge, and their ranges are over the k-points that were run. The dopant's own are the states with over a quarter of their weight on it, within the energies that were looked at. For these levels, an edge that isn't well defined is taken as the undoped cell's, aligned by the potential at the cores, or, in a cell with no free carriers or partly filled band, as its lowest empty level, if that is higher.", "known_error": "Which of a dopant's carriers are bound, and its own levels, weren't checked against measurements, and one dopant in a cell can't be a mixture of charge states. Mo on 6.25% of In₂O₃'s In sites has no free electrons here in HSE06, though measured Mo-doped films have 2 to 5×10²⁰ cm⁻³. In our tests on F in ZnO and Al in Si, a cutoff of 620 eV with finer grids moved the meta-GGAs' change of gap, Fermi level and mass by at most 1%. For Al in 54 atoms of Si, a finer k-mesh moved HSE06's by 3%, 1% and under 1%. The array's shape matters. For 147 dopants in two shapes of cell, scaled to one concentration, r²SCAN's change of gap differed by a median of 0.012 eV (28% of it), and for one in ten by over 0.04 eV, or more than its own size. ", "r²SCAN, a meta-GGA": {"k_mesh": "4×4×4, shifted off Γ", "spin": "It was started with a moment, and the array's moments are all parallel. An edge's level is the two spins' mean.", "outcome": "The dopant mixes so strongly with the host's conduction band that its electrons are neither clearly free nor clearly bound, so they are given no number, Fermi level or mass.", "moment_bohr_magnetons": {"cell": 2.0, "in_the_dopant's_sphere": 1.19, "in_its_neighbours'": 0.04}, "undoped_gap_eV": 2.279, "conduction_edge": {"note": "It isn't well defined, since the dopant spreads its weight over levels that lie well apart.", "split_in_the_majority_spin_between": [{"shift_eV": -0.534, "weight_percent": 21}, {"shift_eV": -0.268, "weight_percent": 15}, {"shift_eV": 0.048, "weight_percent": 58}]}, "valence_edge": {"shift_eV": -0.032, "weight_kept_percent": 99, "on_the_dopant_percent": 0.0, "minority_spin_over_majority_eV": 0.001}, "impurity_bands_in_the_gap": [{"spin": "majority", "mean_eV": 1.95, "range_eV": [1.78, 2.06], "filled_percent": 96, "on_the_dopant_percent": 54, "on_its_neighbours_percent": 14, "can_hold_electrons": 2}], "dopant's_own_levels": [{"shell": "d", "lies": "in the gap", "spin": "majority", "mean_eV": 2.06, "range_eV": [1.83, 2.45], "filled_percent": 71, "on_the_dopant_percent": 51}], "energies_looked_at_eV": [-1.2, 4.3]}, "TASK, a meta-GGA made for band gaps": {"k_mesh": "4×4×4, shifted off Γ", "spin": "It was started with a moment, and the array's moments are all parallel. An edge's level is the two spins' mean.", "outcome": "It gives no free carriers.", "moment_bohr_magnetons": {"cell": 2.0, "in_the_dopant's_sphere": 1.34, "in_its_neighbours'": -0.05}, "undoped_gap_eV": 2.708, "conduction_edge": {"note": "It isn't well defined, since the dopant spreads its weight over levels that lie well apart.", "split_in_the_majority_spin_between": [{"shift_eV": -0.634, "weight_percent": 18}, {"shift_eV": -0.344, "weight_percent": 13}, {"shift_eV": 0.038, "weight_percent": 61}]}, "valence_edge": {"shift_eV": -0.03, "weight_kept_percent": 100, "on_the_dopant_percent": 0.0, "minority_spin_over_majority_eV": -0.002}, "gap_between_the_cell's_filled_and_empty_bands_at_the_k_points_run_eV": 0.04, "impurity_bands_in_the_gap": [{"spin": "majority", "mean_eV": 2.26, "range_eV": [2.1, 2.35], "filled_percent": 97, "on_the_dopant_percent": 57, "on_its_neighbours_percent": 15, "can_hold_electrons": 2}, {"spin": "majority", "mean_eV": 2.62, "range_eV": [2.39, 2.79], "filled_percent": 5, "on_the_dopant_percent": 47, "on_its_neighbours_percent": 10, "can_hold_electrons": 1}], "dopant's_own_levels": [{"shell": "d", "lies": "in the gap", "spin": "majority", "mean_eV": 2.37, "range_eV": [2.15, 2.74], "filled_percent": 70, "on_the_dopant_percent": 54}], "energies_looked_at_eV": [-1.2, 4.7]}, "LAK, a meta-GGA made for gaps and bonding": {"k_mesh": "4×4×4, shifted off Γ", "spin": "It was started with a moment, and the array's moments are all parallel. An edge's level is the two spins' mean.", "outcome": "It gives no free carriers.", "moment_bohr_magnetons": {"cell": 2.0, "in_the_dopant's_sphere": 1.33, "in_its_neighbours'": 0.05}, "undoped_gap_eV": 2.488, "conduction_edge": {"note": "It isn't well defined, since the dopant spreads its weight over levels that lie well apart.", "split_in_the_majority_spin_between": [{"shift_eV": -0.643, "weight_percent": 18}, {"shift_eV": -0.238, "weight_percent": 16}, {"shift_eV": 0.044, "weight_percent": 59}]}, "valence_edge": {"shift_eV": -0.026, "weight_kept_percent": 100, "on_the_dopant_percent": 0.0, "minority_spin_over_majority_eV": 0.002}, "gap_between_the_cell's_filled_and_empty_bands_at_the_k_points_run_eV": 0.181, "impurity_bands_in_the_gap": [{"spin": "majority", "mean_eV": 2.01, "range_eV": [1.87, 2.1], "filled_percent": 100, "on_the_dopant_percent": 58, "on_its_neighbours_percent": 15, "can_hold_electrons": 2}], "dopant's_own_levels": [{"shell": "d", "lies": "in the gap", "spin": "majority", "mean_eV": 2.02, "range_eV": [1.92, 2.08], "filled_percent": 100, "on_the_dopant_percent": 58}, {"shell": "d", "lies": "in the conduction band", "spin": "majority", "mean_eV": 2.56, "range_eV": [2.34, 2.68], "filled_percent": 0, "on_the_dopant_percent": 42}], "energies_looked_at_eV": [-1.2, 4.4]}, "no_result": {"HSE06": "It wasn't run in this cell."}, "agreement": "The methods that give one agree on the number of free carriers."}, "run_times": ["PBEsol relaxation of a doped cell in VASP, 6 runs (80 atoms): 477 to 1,307 s each on 16 vCPUs (AMD EPYC, Intel Xeon).", "r²SCAN relaxation of a doped cell in VASP, 9 runs (40 to 135 atoms): 607 to 7,036 s each on 32 vCPUs (AMD EPYC, Intel Xeon).", "PBEsol relaxation of a doped cell in VASP, 6 runs (40 atoms): 264 to 532 s each on 8 vCPUs (AMD EPYC).", "r²SCAN relaxation of a doped cell in VASP, 2 runs (40 atoms): 346 to 427 s each on 16 vCPUs (AMD EPYC, Intel Xeon).", "r²SCAN stress of the doped cell in VASP (135 atoms): 4,302 s on 32 vCPUs (AMD EPYC).", "r²SCAN stress of the undoped cell in VASP (135 atoms): 1,156 s on 32 vCPUs (AMD EPYC).", "r²SCAN bands of the doped cell in VASP (135 atoms): 3,732 s on 32 vCPUs (AMD EPYC).", "r²SCAN bands of the undoped cell in VASP (135 atoms): 1,773 s on 32 vCPUs (AMD EPYC).", "r²SCAN bands of the undoped cell with carriers in a uniform background in VASP (135 atoms): 1,483 s on 32 vCPUs (AMD EPYC).", "TASK bands of the doped cell in VASP (135 atoms): 4,364 s on 32 vCPUs (AMD EPYC).", "TASK bands of the undoped cell in VASP (135 atoms): 1,745 s on 32 vCPUs (AMD EPYC).", "LAK bands of the doped cell in VASP (135 atoms): 3,734 s on 32 vCPUs (AMD EPYC).", "LAK bands of the undoped cell in VASP (135 atoms): 1,584 s on 32 vCPUs (AMD EPYC)."]}